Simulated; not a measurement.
{"formula": "InGeTe3", "space_group": "R-3", "property": "quasiparticle band gap", "method": {"name": "G₀W₀ from r²SCAN, without phonons or spin–orbit coupling, but for the values that name the coupling", "program": "dft", "known_error": "In our tests on 16 semiconductors with heavy atoms, none an oxide, G₀W₀ from r²SCAN missed the measured band gap by 0.2 eV on average without spin–orbit coupling, and by 0.13 with it."}, "notes": ["For the gap with spin–orbit coupling, each band edge is moved as the coupling moves it in r²SCAN.", "The DFT code gives the quasiparticle levels, and our own scripts extrapolate them in plane waves and k-points and interpolate them onto a denser mesh of k-points.", "Coordinates of k are in the reciprocal axes of the conventional cell."], "values": {"band_gap_eV": 1.23, "gap_type": "indirect", "valence_top_at": "zone-boundary point k = (0, 0.5, 1)", "conduction_bottom_at": "Γ", "least_direct_gap_eV": 1.34, "least_direct_gap_at": "Γ", "numerical_error_eV": 0.06, "quasiparticle_weight_at_valence_top": 0.76, "quasiparticle_weight_at_conduction_bottom": 0.78, "gap_between_the_same_states_in_r²SCAN_eV": 0.89, "gap_between_the_same_states_with_bare_exchange_eV": 5.5, "band_gap_with_spin_orbit_eV": 1.06, "gap_type_with_spin_orbit": "indirect, but nearly direct", "valence_top_with_spin_orbit_at": "zone-boundary point k = (0, 0, 1.5)", "least_direct_gap_with_spin_orbit_eV": 1.12}, "structure": {"cell": {"a": 7.144, "c": 21.591}, "sites": [["In", "6c", 0, 0, 0.1664], ["Ge", "6c", 0, 0, 0.4442], ["Te", "18f", 0.0012, 0.348, 0.4119]], "relaxed_in": "r²SCAN+rVV10", "starting_structure": "a calculated one from the Open Quantum Materials Database"}, "ground_state": {"method": "r²SCAN+rVV10", "program": "dft", "energy_above_hull_meV_per_atom": 0, "band_gap_eV": 0.87, "band_gap_with_spin_orbit_eV": 0.71, "magnetic_order": "none"}, "notes_on_the_results": {"notes": ["G₀W₀ starts from r²SCAN without rVV10, whose gap on this structure is 0.89 eV.", "On 50 k-points, with the screening and the empty bands cut off at 100 eV, G₀W₀'s gap is an unconverged 1.24 eV. Extrapolating the mesh, from 16 and 50 points, changes that by +0.01 eV. Extrapolating the basis, by runs with harder PAW files and cutoffs of up to 260 eV on a coarser mesh, and by a remainder that is fitted to higher cutoffs in small cells, changes it by −0.03 eV. An edge lies between the mesh's points, where the correction is interpolated. The numerical error is about ±0.06 eV, mostly from the basis."]}, "run_times": {"this_property": ["G₀W₀@r²SCAN quasiparticle energies with their ground state, 2 runs (10 atoms): 10 s (16 k-points, 797 bands, 100 eV screening cutoff) and 20 s (4 k-points, 1,614 bands, 165 eV screening cutoff) on 16 vCPUs (AMD EPYC).", "G₀W₀@r²SCAN quasiparticle energies with their ground state, 2 runs (10 atoms): 18 s (50 k-points, 797 bands, 100 eV screening cutoff) and 30 s (4 k-points, 3,111 bands, 260 eV screening cutoff) on 60 vCPUs.", "G₀W₀@r²SCAN quasiparticle energies with their ground state, 2 runs (10 atoms, 4 k-points): 11 s (797 bands, 100 eV screening cutoff) and 27 s (860 bands, 105 eV screening cutoff) on 4 vCPUs (AMD EPYC).", "r²SCAN+rVV10 single point with band energies (10 atoms, 81 k-points, bands at 8 k-points): 13 s on 4 vCPUs (AMD EPYC).", "r²SCAN single point, 2 runs (10 atoms): 7 s (50 k-points) and 13 s (128 k-points) on 4 vCPUs (AMD EPYC).", "r²SCAN single point with band energies, 2 runs (10 atoms, 81 k-points): 7 s (bands at 60 k-points) and 8 s (bands at 88 k-points) on 16 vCPUs (AMD EPYC).", "r²SCAN single point with band energies, 4 runs (10 atoms, 81 k-points): from 10 s (bands at 7 k-points) to 23 s (bands at 19 k-points) on 4 vCPUs, summing to 56 s.", "r²SCAN+SOC single point with band energies (10 atoms, 4×4×4 k-mesh, with a search for the band edges over many further k-points): 13 s on 16 vCPUs (AMD EPYC).", "Together these used 72 vCPU-minutes."]}}